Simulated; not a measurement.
{"formula": "Ca2Co3O8", "space_group": "P-1", "property": "relaxed structure and formation energy", "method": {"name": "r²SCAN+U (U = 2.3 eV on Co)", "program": "dft", "known_error": "On oxides and halides with a U in our tests, it missed measured formation enthalpies by 0.03 eV per atom and volumes by 1% on average. Its competing phases and elements may have used any of our builds. Put on one zero, their energies agreed within 0.13 meV per atom in nine of ten, but about one magnetic run in fifty ended in another state."}, "notes": ["A learned potential took the relaxation's first steps, and DFT finished it. No distortion of lower symmetry was looked for, except any that an order of spins or orbitals brings, so the crystal may be unstable against one.", "The hull is built from a list of measured and predicted phases of these elements, in the same method. Most of those were relaxed by a learned potential and then loosely by DFT, which in a few left the potential's cell as it was.", "The energies of the metals with a U, and of O₂, F₂ and Cl₂, each have a shift that is fitted to measured formation enthalpies.", "A label such as Co1 counts that element's sites, in the structure's order.", "The formation energy is relative to fcc Ca, Co's fitted energy and O₂'s fitted energy.", "In our tests on oxides, the gap in r²SCAN with a U missed measured ones by 0.5 eV on average, and was about as often too wide as too narrow.", "r²SCAN+U can choose the wrong magnetic order, or give one to a crystal that really has none.", "With a U, an order of the d orbitals can distort a crystal far more than it really does."], "caution": "Some of these results are doubtful; see the notes after them.", "structure": {"cell": {"a": 4.899, "b": 5.729, "c": 6.114, "alpha": 116.89, "beta": 107.35, "gamma": 90.07}, "sites": [["Ca", "2i", 0.1725, 0.7216, 0.4505], ["Co", "1a", 0, 0, 0], ["Co", "2i", 0.4951, 0.2559, 0.0006], ["O", "2i", 0.1059, 0.6824, 0.8093], ["O", "2i", 0.1153, 0.1237, 0.8021], ["O", "2i", 0.4036, 0.0887, 0.1924], ["O", "2i", 0.4644, 0.5895, 0.2052]], "relaxed_in": "r²SCAN+U (U = 2.3 eV on Co)", "before_relaxation": {"source": "a calculated one from the Materials Project", "space_group": "C2/m", "cell": {"a": 10.913, "b": 5.721, "c": 4.894, "beta": 109.35}, "sites": [["Ca", "4i", 0.2726, 0, 0.8265], ["Co", "2a", 0, 0, 0], ["Co", "4h", 0, 0.257, 0.5], ["O", "4i", 0.0955, 0, 0.403], ["O", "4i", 0.3999, 0, 0.5385], ["O", "8j", 0.0975, 0.2226, 0.8909]]}}, "values": {"formation_energy_eV_per_atom": -1.739, "energy_above_hull_meV_per_atom": 40, "band_gap_eV": 1.53, "gap_is_direct": false, "least_direct_gap_eV": 1.62, "density_g_per_cm3": 4.43, "volume_Å3_per_atom": 11.09, "magnetic_order": "ferrimagnetic", "kind_of_order_is_decided_in_this_method": false, "net_moment_μB_per_formula_unit": 1.0, "dimensions_of_bonding": 3, "is_polar": false, "nearest_neighbours_Å": {"Co–O": 1.79, "Ca–O": 2.26}, "neighbours": {"Ca": "6 O at 2.26 to 2.43 Å [CaO₆ trigonal prism; 1 more O at 3.27 Å]", "Co1 and Co2": "6 O at 1.79 to 1.96 Å [CoO₆ octahedron, angles 80 to 100°]", "O1 and O2": "2 Co at 1.82 to 1.89 Å (100 to 101° apart) and 2 Ca at 2.26 to 2.43 Å", "O3": "3 Co (1 at 1.90, 1 at 1.94 and 1 at 1.96 Å) and 1 Ca at 2.32 Å", "O4": "2 Co at 1.79 and 1.89 Å (99° apart) and 1 Ca at 2.26 Å"}, "shortest_distances_of_other_pairs_Å": {"Co–Co": 2.8, "Ca–Co": 3.21, "Ca–Ca": 3.41}, "lowest_mixture_of_other_formulas": [{"formula": "CaCo2O4", "space_group": "Pmmn", "share_of_atoms": 0.808, "formation_energy_eV_per_atom": -1.879, "structure_is_from": "the Materials Project"}, {"formula": "CaO2", "space_group": "C2/c", "share_of_atoms": 0.115, "formation_energy_eV_per_atom": -2.259, "structure_is_from": "OQMD"}, {"formula": "O2", "share_of_atoms": 0.077}], "energy_above_that_mixture_meV_per_atom": 40}, "notes_on_the_results": {"notes": ["The crystal's relaxation began in space group C2/m with 13 atoms in the primitive cell, and didn't keep that symmetry.", "Through its 6 O, Ca shares edges with 2 Ca and 3 Co, and corners with 7 Co. Through its 6 O, Co1 shares edges with 2 Ca and 4 Co, and corners with 6 Ca. Through its 6 O, Co2 shares edges with 2 Ca and 4 Co, and corners with 4 Ca.", "Learned potentials relaxed some other structures of this formula and put them higher, and DFT didn't calculate them, so one may still be lower.", "The magnetic order is undecided, since the lowest states are too close to rank with confidence.", "Occupations of the d shells' natural orbitals, out of 1 for each spin, with U = 2.3 eV on Co: Co1, majority 1.00, 0.99 × 2, 0.55, 0.49 and minority 0.99 × 2, 0.51, 0.34, 0.22; Co2, majority 1.00, 0.99 × 2, 0.52, 0.50 and minority 0.99 × 2, 0.48, 0.35, 0.29.", "The electrons with a U may settle in several states, and this is the lowest that a search found in this cell. The orbitals with a U have less symmetry than the starting structure, and the atoms were free to follow.", "The band gap is indirect, from the zone-boundary point k = (0.5, 0, −0.5) to the zone-boundary point k = (0.5, 0, 0). Both edges of the gap belong to the minority spin. The least direct gap within one spin lies at the zone-boundary point k = (0.5, 0, −0.5). Here k is in the reciprocal axes of the conventional cell."]}, "run_times": {"relaxation_and_ground_state": ["r²SCAN+U single point, 20 runs (13 atoms): from 12 s (48 k-points, light settings) to 53 s (72 k-points, spin-polarised) on 4 vCPUs (AMD EPYC), summing to 8.6 min.", "r²SCAN+U single point, 22 runs (spin-polarised): from 6 s (26 atoms, 24 k-points, light settings) to 31 s (26 atoms, 144 k-points) on 16 vCPUs (AMD EPYC), summing to 5.0 min.", "r²SCAN+U search for the lowest filling of the orbitals, 4 runs (13 atoms, spin-polarised, light settings): from 45 s to 4.1 min (both of those: 3×3×3 k-mesh) on 4 vCPUs (AMD EPYC), summing to 11 min.", "r²SCAN+U relaxation, 6 runs (spin-polarised): from 14 s (13 atoms, 64 k-points, 3 steps) to 76 s (26 atoms, 144 k-points, 8 steps) on 16 vCPUs (AMD EPYC), summing to 3.9 min.", "r²SCAN+U single point, 2 runs (13 atoms, 64 k-points, spin-polarised): 69 s to 5.6 min each on 4 vCPUs (AMD EPYC).", "r²SCAN+U single point with band energies, 3 runs (13 atoms, 288 k-points, spin-polarised): from 36 s (bands at 47 k-points) to 88 s (bands at 239 k-points) on 16 vCPUs (AMD EPYC), summing to 2.7 min.", "Together these used 4.8 vCPU-hours."]}}